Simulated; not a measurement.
{"formula": "Li3Sc3ZrSe8", "space_group": "R-3m", "property": "lattice thermal conductivity", "of": {"temperature_K": 300}, "method": {"name": "the phonons' Boltzmann equation with three-phonon, four-phonon and isotope scattering, and wave-like tunnelling between branches, on forces from r²SCAN", "program": "The DFT code, phono3py 4.13 and FourPhonon 1.3, with our own scripts for the force constants", "known_error": "In our tests near 300 K, some in PBEsol, crystals that were too anharmonic for this method or had imaginary modes came out at 0.3 to 4 times the measured value."}, "notes": ["The crystal is taken as perfectly ordered, and any mixing of its elements on one kind of site, as in a solid solution, would usually lower the conductivity, and greatly if their masses differ widely.", "An element's sites are numbered in the order in which the structure lists them.", "Wavevectors q are in the reciprocal axes of the conventional cell.", "The remaining notes are on the crystal's structure and ground state.", "The gap in r²SCAN is typically 20 to 30% too narrow, by our tests."], "caution": "Some of these results are doubtful; see the notes after them.", "values": {"conductivity_W_per_m_K": null}, "structure": {"cell": {"a": 7.703, "c": 19.308}, "sites": [["Li", "9d", 0.5, 0, 0.5], ["Sc", "9e", 0.5, 0, 0], ["Zr", "3a", 0, 0, 0], ["Se", "6c", 0, 0, 0.253], ["Se", "18h", 0.1662, 0.8338, 0.0799]], "relaxed_in": "r²SCAN", "starting_structure": "a calculated one from the Alexandria database"}, "ground_state": {"method": "r²SCAN", "program": "dft", "energy_above_hull_meV_per_atom": 4, "magnetic_order": "none"}, "notes_on_the_results": {"notes": ["The conductivity isn't settled, since at 300 K the calculated widths of its phonons are on average 9.3% of their frequencies, and we trust this perturbation theory only up to 8%. Without four-phonon scattering, whose calculated rates are unsure once they are so high, the mean width would be 2.7%. The fitted force constants give no imaginary phonon.", "The solution itself came to 1.81 W/(m K), as a mean over directions. That and the figures below may be far off, and count as no values. In our tests, crystals that were too anharmonic mostly came out at 0.4 to 0.9 times their measured conductivities, but CuI at 4 times. The force constants were fitted to the forces in 84 randomly displaced supercells, with Born charges found by perturbation theory with r²SCAN.", "By direction, the solution came to 2.31 W/(m K) in the plane of a and b, and 0.79 along c.", "The heat capacity is 1.78 MJ/(m³ K). In displacements as large as classical thermal motion's, the cubic forces are 20% of the harmonic ones. The strongest bonds set that figure, which says little of a loosely held atom. Over all the modes, most of which carry little heat, the phonons' widths are on average 9.3% of their frequencies, and would be 2.7% without four-phonon scattering. Four-phonon collisions make 11% of the scattering of those that carry the heat.", "Half of the heat is carried by phonons below 54 cm⁻¹, and nine tenths below 132, in a spectrum that reaches 322. Half is carried by free paths of over 15 nm, in modes that hold 1.0% of the heat capacity. Half is carried by phonons that are faster than 2.4 km/s, and half by those that live longer than 6.8 ps. These medians follow whichever modes still carry the heat, so more scattering can raise them. Those figures are of the mean over directions. In the worst one, half of the heat is carried by modes that hold 0.34% of the heat capacity, and the carriers' velocities have a median component that way of 1.6 km/s, and their lifetimes a median of 7.6 ps. In the best, those are 0.67%, 2.0 km/s and 6.2 ps.", "By frequency, in steps of 25 cm⁻¹ from zero, the shares of the heat are 13, 33, 30, 7, 6, 3, 1, 0, 1 and 1%, with 4% above 250. By branch, counted from the lowest at each wavevector, the first 6 carry 11, 29, 33, 3, 2 and 2%, and the other 39 together 19%.", "These are the 8 modes with the largest shares of the heat on this mesh of 441 wavevectors, each with its number of equivalent wavevectors, its frequency, speed and lifetime, and their joint share: branch 3 at q = (1/7, 0, 0), ×6, 35 cm⁻¹, 4.8 km/s, 18 ps, 8.8%; branch 2 at q = (1/7, 0, 0), ×6, 21 cm⁻¹, 2.9 km/s, 22 ps, 3.9%; branch 2 at q = (0, 1/7, 1/3), ×6, 24 cm⁻¹, 2.6 km/s, 31 ps, 3.8%; branch 3 at q = (1/7, 0, 1/3), ×6, 38 cm⁻¹, 4.3 km/s, 11 ps, 3.6%; branch 3 at q = (1/7, 1/7, 1/3), ×12, 59 cm⁻¹, 3.9 km/s, 7.6 ps, 3.3%; branch 3 at q = (1/7, 1/7, 0), ×6, 58 cm⁻¹, 4.2 km/s, 9.8 ps, 2.6%; branch 2 at q = (0, 2/7, 1/3), ×6, 42 cm⁻¹, 2.5 km/s, 22 ps, 1.8%; branch 3 at q = (0, 0, 1/3), ×2, 21 cm⁻¹, 3.6 km/s, 22 ps, 1.7%. The modes nearest Γ also stand for the longer waves that the mesh misses, so their shares, and those of the lowest frequencies, depend on the mesh.", "It would be 13% higher without four-phonon scattering, 1% higher with one isotope of each element, and the same by relaxation times. Tunnelling between modes gives 16% of it, or 0.28 W/(m K), which is left out of the shares of the heat above. Our own correction for the longest sound waves, which phono3py's mesh samples poorly, gives 10% of the conductivity. In grains of 100 nm, whose walls scatter every phonon, it is 1.49 W/(m K), or 82% as much. That includes 0.28 W/(m K) of tunnelling, which was calculated again with the walls' scattering added to the modes' widths. Of the heat in those grains, tunnelling aside, half is carried below 58 cm⁻¹ and nine tenths below 149, and the lowest three branches carry 68%. With tunnelling, the conductivity within such a grain is 1.90 W/(m K) along a, 1.90 along b and 0.67 along c. Tunnelling isn't calculated again for the mean values without four-phonon scattering and with one isotope of each element, but is held at 0.28 W/(m K).", "By the fitted force constants, the lowest optical mode at Γ is 71 cm⁻¹, with 45% of its kinetic energy on Zr, 42% on Se (29% on Se2 and 13% on Se1) and 12% on Sc; and the lowest mode of the waves that double the cell, at q = (0, 0, 3/2), is 34 cm⁻¹, moving the atoms mostly perpendicular to c, with 68% of its kinetic energy on Se (53% on Se2 and 14% on Se1), 16% on Zr and 16% on Sc. Under 40 cm⁻¹ the fit can be off by tens of cm⁻¹, and can hide a weak instability. A mode can be low because its atoms are heavy, so these shares needn't show which atom is held most loosely.", "At 300 K its phonons are strongly damped. Heat then also shifts their frequencies, which is left out, and can change the value by a third or more.", "A separate calculation of its harmonic spectrum, by frozen waves, found no imaginary mode at its own wavevectors."]}, "run_times": {"this_property": ["Drawing of randomly displaced supercells: 2 s on 4 vCPUs (AMD EPYC).", "r²SCAN single point, 88 runs: from 8 s (45 atoms, 9 k-points) to 64 s (75 atoms, 2×2×2 k-mesh) on 16 vCPUs, summing to 29 min.", "r²SCAN DFPT permittivity and Born charges with their ground state (15 atoms, 4×4×4 k-mesh, further k-points of its own for the field's response): 60 s on 16 vCPUs (AMD EPYC).", "phono3py and FourPhonon, phonon Boltzmann transport with three-phonon scattering and randomly sampled four-phonon processes, after a fit of force constants to given forces (15 atoms, 441 three-phonon q-points): 3.4 min on 16 vCPUs (AMD EPYC).", "Together these used 8.8 vCPU-hours."]}}